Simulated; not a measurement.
{"formula": "NaBaSbSe3", "space_group": "P2_1/c", "property": "Mössbauer parameters", "of": {"nucleus": "121Sb"}, "method": {"name": "r²SCAN+rVV10", "program": "dft", "known_error": "In our tests its isomer shifts missed 16 measured ones by 0.5 mm/s on average, and its quadrupole couplings missed 83 measured ones of various elements, three of them Sb's, by 10% in the median."}, "notes": ["The parameters are for atoms at rest. Velocities are for the γ ray of 37.13 keV. The coupling is eQVzz, for the ground level's tabulated quadrupole moment Q of −543 mb (Stone, IAEA, INDC(NDS)-0833, 2021).", "The isomer shift is against InSb, from the density at the nucleus by a straight line that is fitted to the measured shifts of 16 sites. In our tests that line put InSb itself at +0.47 mm/s, and not at zero. How well it ranks similar crystals hasn't been tested.", "Spin–orbit coupling is left out, which can move the gradients at and beside Sb. In our tests it moved some heavy elements' by next to nothing, and Bi's in Bi₂Se₃ by over half.", "The remaining notes are on the crystal's structure and ground state.", "The gap in r²SCAN+rVV10 is typically 20 to 30% too narrow, by our tests."], "values": {"sites": {"Sb": {"isomer_shift_mm_per_s": -3.14, "quadrupole_coupling_mm_per_s": 9.76, "Vzz_1e21_V_per_m2": -22.3, "asymmetry": 0.21, "Vzz_axis": "at 52° to its shortest bond (to Se)"}}}, "structure": {"cell": {"a": 6.279, "b": 14.773, "c": 8.06, "beta": 104.99}, "sites": [["Na", "4e", 0.2441, 0.2135, 0.072], ["Ba", "4e", 0.3275, 0.5806, 0.7241], ["Sb", "4e", 0.1259, 0.597, 0.1631], ["Se", "4e", 0.1981, 0.0448, 0.8587], ["Se", "4e", 0.2429, 0.7192, 0.3942], ["Se", "4e", 0.2964, 0.1193, 0.3925]], "relaxed_in": "r²SCAN+rVV10", "starting_structure": "a measured one from the Crystallography Open Database"}, "ground_state": {"method": "r²SCAN+rVV10", "program": "dft", "energy_above_hull_meV_per_atom": 0, "magnetic_order": "none"}, "notes_on_the_results": {"notes": ["By Löwdin's projections, Sb's valence shell holds 1.74 s and 2.64 p electrons, of which the p orbital along the axis of Vzz holds 1.05 electrons, and the two across it 0.79 each on average. These counts move charge from anions to cations, so they compare only between sites with like neighbours, and to about 0.03 electron. In our tests such counts followed large changes of a gradient, but not always those of about 10%. In a few test crystals an s electron was worth about −19 mm/s of shift, and a p electron +1."]}, "run_times": {"this_property": ["r²SCAN+rVV10 single point with electric field gradients (24 atoms, 60 k-points): 26 s on 16 vCPUs (AMD EPYC).", "r²SCAN+rVV10 single point (24 atoms, 60 k-points): 41 s on 16 vCPUs (AMD EPYC).", "Together these used 18 vCPU-minutes."]}}